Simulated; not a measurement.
{"material": "amorphous Al₂Hf₂O₇ on Ge", "family": "amorphous insulators on silicon, germanium and other cubic channels", "design": {"channel": "Ge", "host": "Hf", "guest": "Al", "share": 0.5, "nitrogen": 0}, "what": "one cell of amorphous Al₂Hf₂O₇", "formula": "Al20Hf20O70", "method": "Quenched from the melt with the learned potential PET-MAD, which also gave the vibrations, and relaxed with its cell in r²SCAN (our DFT code). The gap with vibrations is from one snapshot, so its difference from the gap at rest is noisy. A gap is at Γ. It passes over one filled level for every 20 anions, and up to as many empty ones that are spread over fewer than ten atoms. The optical permittivity is from r²SCAN in VASP.", "check_against_measurements": {"summary": "This method failed its check, against internal photoemission from one group on 12 channels and photoemission from seven groups on silicon. Between channels, a change in the insulator's conduction edge over the channel's valence edge was 0.68 eV off (root mean square), where 0.5 was allowed and predicting no change gives 0.70. A change of insulator was 0.69 eV off for electrons, against 0.64, and 0.87 for holes, against 0.92. Without silica, both were about twice as far off as predicting no change. Against internal photoemission, the conduction edges of insulators other than silica lay 0.5 eV too low on silicon, on average, and 0.5 eV too high on germanium. Barriers for holes were 0.7 eV too high on average, and Al₂O₃'s and HfO₂'s on silicon 0.9 to 2.3 eV too high. Nine of the alloy channels weren't compared, SiGe among them. The channel's gap, which the barrier for electrons subtracts, is unchecked, as are the density, the permittivity and the bonds.", "properties": {}}, "caveats": ["By our own rule, a cell is partly crystallised if its cations' strongest Bragg peak is over half a perfect crystal's. Glassy ones have 0.15 to 0.4 of it, and some lie between.", "The hybrid's gaps of these glasses can miss those of real films by about 2 eV either way. Silica's is 9.9 eV against a measured 8.9 (Afanas'ev and Stesmans, 2000)."], "quench_ps": 14.1, "partly_crystallised": false, "density_g_cm3": 6.519, "optical_permittivity_zz": 3.505, "gap_ev": {"r2scan": 4.576, "hse06": 5.682, "dielectric_dependent_pbe0": 6.777, "dielectric_dependent_pbe0_with_vibrations": 6.421}, "cations": {"Al": {"anions_around": 4.6, "median_bond_angstrom": 1.815}, "Hf": {"anions_around": 6.35, "median_bond_angstrom": 2.115}}, "largest_force_left_ev_angstrom": 0.037, "structure_from_learned_potential": {"lattice_angstrom": [[11.036, 0.0, 0.0], [0.0, 11.036, 0.0], [0.0, 0.0, 11.036]], "sites_fractional": [["O", 0.7897, 0.9467, 0.4984], ["Al", 0.3722, 0.7239, 0.5719], ["O", 0.2837, 0.335, 0.6188], ["O", 0.3366, 0.0186, 0.5302], ["Al", 0.2966, 0.623, 0.3281], ["O", 0.9451, 0.7298, 0.4092], ["Al", 0.583, 0.5621, 0.7126], ["O", 0.4333, 0.1219, 0.056], ["O", 0.0839, 0.3638, 0.706], ["Hf", 0.9941, 0.028, 0.1687], ["O", 0.9115, 0.0365, 0.7267], ["Hf", 0.6039, 0.2804, 0.703], ["O", 0.1834, 0.1286, 0.6639], ["Hf", 0.0822, 0.4741, 0.867], ["O", 0.6727, 0.5755, 0.8419], ["O", 0.9952, 0.4626, 0.0376], ["O", 0.8074, 0.8471, 0.8854], ["Hf", 0.6558, 0.6734, 0.2526], ["Al", 0.1458, 0.2095, 0.0468], ["O", 0.6423, 0.5259, 0.136], ["O", 0.1946, 0.1858, 0.3542], ["Al", 0.4669, 0.8825, 0.3595], ["Al", 0.6426, 0.6008, 0.9941], ["O", 0.2747, 0.8251, 0.0951], ["Hf", 0.4953, 0.4377, 0.2058], ["O", 0.7088, 0.1944, 0.3859], ["O", 0.7717, 0.0671, 0.9598], ["O", 0.0441, 0.6704, 0.8848], ["Al", 0.4082, 0.3718, 0.8994], ["Hf", 0.524, 0.0131, 0.5763], ["O", 0.126, 0.2824, 0.9061], ["O", 0.5321, 0.2435, 0.2188], ["Hf", 0.1329, 0.8335, 0.9605], ["O", 0.5908, 0.4076, 0.3654], ["O", 0.6141, 0.7487, 0.0745], ["Hf", 0.6271, 0.2075, 0.0495], ["O", 0.4406, 0.6431, 0.6976], ["Hf", 0.4257, 0.0728, 0.8875], ["O", 0.7643, 0.3105, 0.0771], ["Hf", 0.7262, 0.0139, 0.3166], ["O", 0.0108, 0.5247, 0.551], ["Al", 0.687, 0.483, 0.4637], ["Hf", 0.2903, 0.1876, 0.5064], ["O", 0.089, 0.8973, 0.2693], ["O", 0.6268, 0.4537, 0.6033], ["O", 0.4956, 0.2095, 0.55], ["O", 0.775, 0.3056, 0.7271], ["Hf", 0.3518, 0.1501, 0.2098], ["Hf", 0.1901, 0.4805, 0.5712], ["O", 0.4917, 0.6214, 0.2818], ["O", 0.3188, 0.483, 0.2494], ["O", 0.5308, 0.9248, 0.9531], ["O", 0.6495, 0.0517, 0.1539], ["Al", 0.345, 0.6086, 0.8277], ["O", 0.8363, 0.91, 0.1818], ["O", 0.1846, 0.0685, 0.1264], ["O", 0.1858, 0.5888, 0.7239], ["O", 0.4703, 0.6183, 0.9511], ["O", 0.3135, 0.595, 0.4891], ["O", 0.0037, 0.9692, 0.9866], ["O", 0.1293, 0.6315, 0.3061], ["O", 0.37, 0.9828, 0.2695], ["O", 0.3288, 0.7814, 0.3305], ["Al", 0.913, 0.3384, 0.116], ["O", 0.9056, 0.207, 0.5371], ["O", 0.2964, 0.7516, 0.8811], ["Al", 0.5538, 0.2465, 0.3868], ["Hf", 0.8327, 0.6711, 0.8109], ["Al", 0.0187, 0.747, 0.2645], ["O", 0.5738, 0.1938, 0.8662], ["O", 0.9181, 0.5019, 0.7823], ["O", 0.1396, 0.4155, 0.4029], ["O", 0.7201, 0.634, 0.4221], ["O", 0.3433, 0.2352, 0.8367], ["O", 0.0388, 0.742, 0.0998], ["Al", 0.8261, 0.0792, 0.6064], ["Hf", 0.9831, 0.5199, 0.3684], ["Al", 0.0993, 0.7297, 0.7103], ["Hf", 0.4302, 0.7857, 0.0069], ["O", 0.4828, 0.8299, 0.5157], ["O", 0.2607, 0.9931, 0.8888], ["O", 0.2799, 0.4741, 0.8926], ["O", 0.432, 0.9739, 0.7301], ["O", 0.9313, 0.3596, 0.2755], ["O", 0.9955, 0.2031, 0.0969], ["O", 0.7139, 0.6866, 0.6602], ["O", 0.233, 0.794, 0.6179], ["O", 0.4932, 0.365, 0.0331], ["Al", 0.2008, 0.2568, 0.7592], ["Al", 0.246, 0.8879, 0.239], ["Al", 0.8862, 0.9916, 0.8706], ["Hf", 0.244, 0.961, 0.7037], ["O", 0.6163, 0.8453, 0.2971], ["O", 0.6692, 0.0973, 0.6484], ["O", 0.8947, 0.1062, 0.3015], ["O", 0.832, 0.4142, 0.4661], ["O", 0.1, 0.8728, 0.782], ["O", 0.8962, 0.6138, 0.2265], ["Al", 0.943, 0.6154, 0.0714], ["Al", 0.862, 0.2497, 0.3832], ["O", 0.3829, 0.2806, 0.3619], ["O", 0.5506, 0.0318, 0.3965], ["Al", 0.2345, 0.3473, 0.2957], ["Hf", 0.9092, 0.376, 0.6381], ["Hf", 0.7103, 0.9157, 0.0374], ["Hf", 0.8214, 0.7655, 0.5308], ["O", 0.2435, 0.2929, 0.1432], ["O", 0.9436, 0.7377, 0.6639], ["O", 0.5022, 0.4203, 0.7805], ["O", 0.8091, 0.6363, 0.9956]]}, "structure_after_r2scan": {"lattice_angstrom": [[10.633, -0.107, -0.036], [-0.107, 11.096, 0.161], [-0.036, 0.161, 11.294]], "sites_fractional": [["O", 0.7933, 0.947, 0.5016], ["Al", 0.3739, 0.7247, 0.5767], ["O", 0.2823, 0.3332, 0.6177], ["O", 0.3259, 0.0195, 0.5327], ["Al", 0.3098, 0.6178, 0.3291], ["O", 0.9401, 0.7319, 0.402], ["Al", 0.5902, 0.5589, 0.7106], ["O", 0.4367, 0.1205, 0.0542], ["O", 0.0779, 0.3664, 0.7042], ["Hf", 0.9968, 0.0303, 0.167], ["O", 0.9166, 0.0397, 0.728], ["Hf", 0.6058, 0.2749, 0.7035], ["O", 0.1764, 0.1292, 0.6694], ["Hf", 0.0759, 0.474, 0.8634], ["O", 0.6693, 0.5797, 0.8447], ["O", 0.9979, 0.4655, 0.0382], ["O", 0.8041, 0.852, 0.8854], ["Hf", 0.6603, 0.6736, 0.2531], ["Al", 0.1437, 0.2169, 0.0431], ["O", 0.6441, 0.5284, 0.1395], ["O", 0.1662, 0.1931, 0.3649], ["Al", 0.4682, 0.8851, 0.3635], ["Al", 0.6423, 0.5995, 0.996], ["O", 0.2791, 0.828, 0.0951], ["Hf", 0.4941, 0.4324, 0.2014], ["O", 0.7134, 0.1932, 0.3798], ["O", 0.7737, 0.0713, 0.9608], ["O", 0.0407, 0.6705, 0.881], ["Al", 0.4116, 0.3698, 0.8952], ["Hf", 0.5217, 0.0159, 0.5754], ["O", 0.1176, 0.2846, 0.9026], ["O", 0.5342, 0.2435, 0.2154], ["Hf", 0.1309, 0.8365, 0.9586], ["O", 0.5811, 0.4021, 0.3676], ["O", 0.6169, 0.7499, 0.0786], ["Hf", 0.6306, 0.2062, 0.0479], ["O", 0.443, 0.6413, 0.7001], ["Hf", 0.4251, 0.0725, 0.889], ["O", 0.7631, 0.3189, 0.0798], ["Hf", 0.7296, 0.0145, 0.3178], ["O", 0.0092, 0.5331, 0.5476], ["Al", 0.6836, 0.4767, 0.4604], ["Hf", 0.2768, 0.1878, 0.5074], ["O", 0.0912, 0.8959, 0.2632], ["O", 0.649, 0.4502, 0.6081], ["O", 0.4948, 0.2084, 0.5483], ["O", 0.7825, 0.2939, 0.7349], ["Hf", 0.3514, 0.1483, 0.2029], ["Hf", 0.1917, 0.483, 0.5743], ["O", 0.4873, 0.6169, 0.2756], ["O", 0.3164, 0.4738, 0.2586], ["O", 0.5318, 0.9265, 0.9559], ["O", 0.6555, 0.0509, 0.1547], ["Al", 0.346, 0.6098, 0.8294], ["O", 0.841, 0.9056, 0.1845], ["O", 0.1861, 0.0753, 0.1181], ["O", 0.1852, 0.5884, 0.7255], ["O", 0.4697, 0.6161, 0.9566], ["O", 0.3193, 0.5991, 0.4913], ["O", 0.0033, 0.9711, 0.9868], ["O", 0.1325, 0.635, 0.3018], ["O", 0.3644, 0.985, 0.2744], ["O", 0.3367, 0.7782, 0.3314], ["Al", 0.9166, 0.3422, 0.12], ["O", 0.9086, 0.2103, 0.5368], ["O", 0.2967, 0.7502, 0.8825], ["Al", 0.552, 0.2381, 0.3838], ["Hf", 0.8325, 0.6769, 0.8109], ["Al", 0.0132, 0.7489, 0.2587], ["O", 0.5763, 0.1951, 0.8664], ["O", 0.9111, 0.5058, 0.7758], ["O", 0.1432, 0.4202, 0.4111], ["O", 0.7136, 0.6291, 0.4231], ["O", 0.339, 0.2346, 0.8389], ["O", 0.0396, 0.7414, 0.0973], ["Al", 0.8328, 0.0781, 0.6053], ["Hf", 0.9852, 0.5233, 0.3689], ["Al", 0.101, 0.7292, 0.7151], ["Hf", 0.4319, 0.7828, 0.0077], ["O", 0.484, 0.8348, 0.5194], ["O", 0.2568, 0.9893, 0.8885], ["O", 0.2809, 0.4712, 0.8885], ["O", 0.4331, 0.9842, 0.7315], ["O", 0.9441, 0.3606, 0.2741], ["O", 0.9906, 0.2054, 0.096], ["O", 0.71, 0.6836, 0.6581], ["O", 0.2349, 0.7952, 0.6248], ["O", 0.4942, 0.3642, 0.0295], ["Al", 0.1944, 0.2576, 0.7578], ["Al", 0.2507, 0.877, 0.2388], ["Al", 0.8861, 0.9973, 0.8694], ["Hf", 0.2394, 0.9634, 0.7044], ["O", 0.6189, 0.8432, 0.3035], ["O", 0.6723, 0.0968, 0.6474], ["O", 0.9029, 0.1048, 0.3024], ["O", 0.8334, 0.4104, 0.456], ["O", 0.0946, 0.8706, 0.7834], ["O", 0.8892, 0.6147, 0.2242], ["Al", 0.9438, 0.6135, 0.0726], ["Al", 0.8734, 0.2481, 0.3823], ["O", 0.3779, 0.2588, 0.3583], ["O", 0.5504, 0.0344, 0.397], ["Al", 0.2222, 0.3399, 0.2998], ["Hf", 0.8998, 0.3822, 0.6343], ["Hf", 0.7144, 0.9169, 0.0397], ["Hf", 0.8202, 0.7638, 0.5284], ["O", 0.2395, 0.2943, 0.1474], ["O", 0.9443, 0.7405, 0.6595], ["O", 0.507, 0.4168, 0.7753], ["O", 0.8102, 0.6379, 0.9925]]}, "run_times": ["r²SCAN and HSE06 on the channel's crystal in our DFT code (8 atoms): 44 s on 16 vCPUs (Intel Xeon).", "melt, quench and vibrations of the glass with PET-MAD, 6 runs (110 atoms): 1,183 to 3,055 s each on 4 vCPUs (AMD EPYC, Intel Xeon).", "r²SCAN relaxation of the glass in our DFT code, 6 runs (110 atoms): 103 to 421 s each on 16 vCPUs (AMD EPYC, Intel Xeon).", "levels of the glass in our DFT code, once with HSE06 and twice with dielectric-dependent PBE0, 6 runs (110 atoms): 289 to 497 s each on 16 vCPUs (AMD EPYC).", "melt and quench of the insulator on the channel with PET-MAD, 10 runs (236 atoms): 533 to 1,463 s each on 16 vCPUs (AMD EPYC, Intel Xeon).", "r²SCAN relaxation of the stack in our DFT code, 10 runs (236 atoms): 237 to 532 s each on 16 vCPUs (AMD EPYC, Intel Xeon)."]}